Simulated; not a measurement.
{"formula": "ZnVO3", "space_group": "Cmcm", "property": "surface energy and band edges", "of": {"face": "(1 1 0)", "termination": "Zn, with 3 O at 0.87 Å beneath it as cut"}, "method": {"name": "r²SCAN+U (U = 1 eV on V) on a slab, with HSE06 for the band edges that are marked so", "program": "dft", "known_error": "Magnets with a gap are untested, and on ten faces of other crystals ionisation energies were on average 0.8 eV too low in r²SCAN and 0.4 eV off in HSE06, and up to 1.7 and 1.1 too low. No slab in those tests had a U."}, "notes": ["The slab was started in the crystal's magnetic order, and no other was tried at the face.", "The band edges are the crystal's own, and leave out the face's states in the gap.", "The moments are sizes, for each element's outermost atoms, however deep those lie. Each is within a sphere whose radius is about 0.4 of its atom's shortest bond, so a change in that bond at the face changes the value by that alone.", "The cut breaks 13.4 Zn–O (2.06 Å) bonds per nm², for the two new faces together.", "In the slab's middle, the orbitals that have a U started from the crystal's own filling. Near its faces they went on from a thinner slab's, which had started from that too. The free atoms were slightly shaken. The outer ions' other fillings weren't searched, and one may lie lower.", "The slab is bare and stoichiometric. A learned potential (PET-OMat) chose its cut and starting positions, from which r²SCAN+U relaxed it, with its middle held. A reconstruction may have been missed.", "The remaining notes are on the crystal's structure and ground state.", "r²SCAN+U can choose the wrong magnetic order, or give one to a crystal that really has none.", "A U can give moments to a compound with one d electron that really has none, as it does the metal SrVO₃, and VO₂, whose ions really pair."], "caution": "Some of these results are doubtful; see the notes after them.", "structure": {"cell": {"a": 5.266, "b": 10.141, "c": 5.217}, "sites": [["Zn", "4c", 0, 0.0775, 0.25], ["V", "4c", 0, 0.4281, 0.25], ["O", "4c", 0, 0.2653, 0.25], ["O", "8e", 0.2639, 0, 0]], "relaxed_in": "r²SCAN+U (U = 1 eV on V)", "starting_structure": "a guess, made by putting other elements into another crystal's structure, and relaxing or resizing it with learned potentials", "slab": {"atoms": 50, "thickness_A": 23.4, "surface_cell": {"a": 5.22, "b": 5.71, "gamma": 90.0}}}, "values": {"surface_energy_J_per_m2": 0.69, "ionisation_energy_eV": 5.29, "electron_affinity_eV": 3.01, "ionisation_energy_hse06_eV": 6.29, "electron_affinity_hse06_eV": 2.4, "gap_at_face_eV": 2.04, "filled_surface_states_above_valence_top_eV": 0.12, "empty_surface_states_below_conduction_bottom_eV": 0.12, "tensile_surface_stress_averaged_over_directions_N_per_m": -1.2, "outer_atoms_move_out_from_slab_middle_A": {"Zn": -0.64}, "moment_within_spheres_of_topmost_atoms_μB": {"V": 0.76}, "their_moment_within_spheres_in_the_crystal_μB": {"V": 0.73}}, "ground_state": {"method": "r²SCAN+U", "program": "dft", "energy_above_hull_meV_per_atom": 5, "magnetic_order": "ferromagnetic", "kind_of_order_is_decided_in_this_method": false}, "notes_on_the_results": {"notes": ["In HSE06 the crystal and the slab may have their open shells in different states, so its band edges are less sure.", "The remaining notes are on the crystal's structure and ground state.", "The magnetic order is undecided, since the lowest states are too close to rank with confidence.", "The gap depends on the order: in r²SCAN+U and on the same k-points, another state, with opposed spins and no net moment, has a gap that is 0.19 eV wider."]}, "run_times": {"this_property": ["The learned potential PET-OMat, first guess at the structure, which DFT may not use (10 atoms): 8 s on 4 vCPUs (Intel Xeon).", "The learned potential PET-OMat, screening and relaxations of candidate slabs, 3 runs (at most 96 atoms): from 87 s (1 face) to 5.7 min (13 faces) on 16 vCPUs, summing to 9.4 min.", "r²SCAN+U relaxation in a fixed cell, 9 runs (spin-polarised): from 17 s (10 atoms, 96 k-points, 5 steps) to 3.8 min (90 atoms, 6 k-points, cell with vacuum, 6 steps) on 16 vCPUs (AMD EPYC), summing to 12 min.", "r²SCAN+U single point, 3 runs (10 atoms, spin-polarised): from 14 s (96 k-points) to 26 s (78 k-points) on 4 vCPUs (AMD EPYC), summing to 57 s.", "r²SCAN+U single point, 9 runs (spin-polarised, cell with vacuum): from 21 s (30 atoms, 9 k-points) to 1.7 min (50 atoms, 16 k-points) on 16 vCPUs (AMD EPYC), summing to 7.1 min.", "r²SCAN+U single point with band energies, 3 runs (spin-polarised, cell with vacuum): from 2.4 min (40 atoms, 16 k-points, bands at 38 k-points) to 6.5 min (90 atoms, 6 k-points, bands at 17 k-points) on 16 vCPUs (AMD EPYC), summing to 12 min.", "r²SCAN+U single point with band energies (10 atoms, 48 k-points, bands at 1 k-point, spin-polarised): 9 s on 4 vCPUs (AMD EPYC).", "HSE06 single point with band energies (10 atoms, 48 k-points, bands at 4 k-points, spin-polarised): 26 s on 16 vCPUs (AMD EPYC).", "HSE06 single point, 2 runs (30 atoms, 9 k-points, spin-polarised, cell with vacuum): 9.1 to 11 min each on 16 vCPUs (AMD EPYC).", "HSE06 single point, unfinished (60 atoms, 4 k-points, spin-polarised, cell with vacuum): 5.0 h on 16 vCPUs (AMD EPYC).", "Together these used 96 vCPU-hours.", "These runs were for 3 cuts of its faces together."]}}